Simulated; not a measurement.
{"formula": "AgAlTe2", "space_group": "I-42d", "property": "relaxed structure and ground state", "method": {"name": "BLYP", "program": "dft", "in_general": "The crystal is relaxed with density functional theory in a plane-wave PAW code, using BLYP, a GGA functional, with spin. DFT starts from a learned potential's guess (PET-MAD or PET-OMat) where that lies near the starting structure, and from the starting structure too where the guess goes far. A few collinear magnetic orders are tried wherever a moment survives, and the relaxation keeps the starting symmetry unless such an order lowers it. All this is at 0 K, for perfectly ordered crystals, without zero-point energy, spin–orbit coupling, a Hubbard U or long-range dispersion forces.", "caveats": ["Spin–orbit coupling, which is left out, may narrow this gap. In our tests on 257 tellurides, pooled over methods from PBE and r²SCAN to hybrids and G₀W₀, it took 0.2 eV off the gap in the median, and up to 0.6."]}, "structure": {"cell": {"a": 6.555, "c": 12.446}, "sites": [["Ag", "4a", 0, 0, 0], ["Al", "4b", 0, 0, 0.5], ["Te", "8d", 0.2753, 0.25, 0.125]], "relaxed_in": "BLYP", "starting_structure": "a measured one from the Crystallography Open Database", "before_relaxation": {"space_group": "I-42d", "cell": {"a": 6.296, "c": 11.83}, "sites": [["Ag", "4a", 0, 0, 0], ["Al", "4b", 0, 0, 0.5], ["Te", "8d", 0.26, 0.25, 0.125]]}}, "values": {"volume_Å3_per_atom": 33.43, "density_g_per_cm3": 4.84, "formation_energy_eV_per_atom": -0.512, "band_gap_eV": 0.82, "least_direct_gap_eV": 0.82, "magnetic_order": "none"}, "measured": ["Measured at an unlisted temperature: a = 6.296 Å and c = 11.830 Å (Hahn et al., Zeitschrift für anorganische und allgemeine Chemie, 1953; COD 1509169). The relaxed volume is 14.0% larger. In the measured cell, the relaxed fractional coordinates put every atom within 0.10 Å of its measured place."], "notes_on_the_results": {"notes": ["Relaxed AgAlTe₂: space group I-42d, 8 atoms in the primitive cell, 33.43 Å³ per atom, 4.84 g/cm³", "Neighbours: Ag has 4 Te at 2.89 Å [AgTe₄ tetrahedron, angles 107 to 115°]. Al has 4 Te at 2.70 Å [AlTe₄ tetrahedron]. Te has 2 Al at 2.70 Å and 2 Ag at 2.89 Å.", "Formation energy: −0.512 eV per atom, from fcc Ag (space group Fm-3m), fcc Al (space group Fm-3m) and trigonal Te (space group P3_121).", "Magnetism: no moments survive from a start with parallel spins.", "Band gap (BLYP): 0.82 eV, direct, at Γ. Spin–orbit coupling, which is left out, may narrow this gap. In our tests on 257 tellurides, pooled over methods from PBE and r²SCAN to hybrids and G₀W₀, it took 0.2 eV off the gap in the median, and up to 0.6."]}, "run_times": {"this_calculation": ["BLYP single point, 3 runs (8 atoms): from 7 s (36 k-points, spin-polarised) to 11 s (128 k-points) on 4 vCPUs, summing to 25 s.", "BLYP relaxation, 2 runs (8 atoms): 7 s (75 k-points, 2 steps) and 8 s (36 k-points, 6 steps) on 4 vCPUs (AMD EPYC).", "BLYP single point with band energies, 2 runs (8 atoms, 5×5×5 k-mesh): 6 s (bands at 3 k-points) and 13 s (bands at 61 k-points) on 4 vCPUs (AMD EPYC).", "Together these used 3.9 vCPU-minutes."]}}